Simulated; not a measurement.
{"formula": "DyZn12", "space_group": "I4/mmm", "property": "orbital make-up of the electronic states", "method": {"name": "r²SCAN, with Löwdin's projections of the states", "program": "our DFT code", "known_error": "In our tests on 61 crystals, our DFT code and VASP agreed within 0.05 eV on a centre and 1 point on a share nine times in ten, but another choice of orbitals often changes a share by 10 to 60% of itself, and typically moves a centre by 0.1 eV, or by 0.3 for an early metal's d and 0.7 for a metal's p."}, "notes": ["Our DFT code projects the states on free atoms' orbitals, made orthogonal by Löwdin's method, and our own script averages over energy, so counts and shares are approximate.", "A shell's centre is the mean energy of the middle 80% of its filled states, over all its element's atoms, and its marks are the means around their 10% and 90% points. Its count includes its share of the bonds, so a formally empty shell has one too.", "In our tests against measurement (in arXiv:1505.05245 and arXiv:2007.11150), r²SCAN put the d states of Zn and Cd 1.6 to 3.2 eV too high.", "Energies are from the Fermi level, and states are counted down to −17 eV. A shell may have gaps between its marks, so its centre is a mean and needn't be a level. Weight in a distant band can pull a mark far out, and the centre too.", "Densities of states are of both spins, and are converged to about 5%, except beside narrow peaks and in dips. Those at the Fermi level are averaged over about 0.1 eV, so beside a steep edge they take in its tail.", "The d shell of Dy is wide enough to take in part of the neighbours' states, so its weight in the filled states and at the Fermi level can be too high.", "The remaining notes are on the crystal's structure and ground state.", "Dy is calculated as trivalent, with its 4f electrons held in the core, so their moment and levels are left out. Its PAW file is pslibrary's, regenerated with an added f projector that was set by agreement with VASP."], "caution": "Some of these results are doubtful; see the notes after them.", "values": {"filled_shells": {"Dy 5d": {"electrons_per_atom": 3.3, "centre_eV": -2.24, "lower_mark_eV": -7.0, "upper_mark_eV": -0.5}, "Zn 3d": {"electrons_per_atom": 10.0, "centre_eV": -7.84, "lower_mark_eV": -8.6, "upper_mark_eV": -7.2}}, "states_at_the_fermi_level_per_eV_per_atom": 0.18, "mean_states_per_eV_per_atom_in_ranges_from_the_fermi_level": {"−1.5 to 0 eV": 0.31, "−0.3 to 0 eV": 0.2, "0 to 0.3 eV": 0.18, "0 to 1.5 eV": 0.21}, "shares_at_the_fermi_level_percent": {"Dy 5d": 22, "Zn 3d": 3, "the rest": 75}, "states_at_the_fermi_level_per_eV_per_atom_of_its_element": {"Dy 5d": 0.51, "Zn 3d": 0.005}}, "structure": {"cell": {"a": 8.745, "c": 5.115}, "sites": [["Dy", "2a", 0, 0, 0], ["Zn", "8f", 0.25, 0.25, 0.25], ["Zn", "8i", 0.3544, 0, 0], ["Zn", "8j", 0.2823, 0.5, 0]], "relaxed_in": "r²SCAN", "starting_structure": "a calculated one from the Materials Project"}, "ground_state": {"method": "r²SCAN", "program": "our DFT code", "energy_above_hull_meV_per_atom": 0, "magnetic_order_without_4f_moments": "none"}, "notes_on_the_results": {"notes": ["Within 1.5 eV of the Fermi level the density of states, per eV and atom and averaged over about 0.1 eV, is highest (0.40) at −0.75 eV. Within 1.5 eV of the Fermi level it is lowest (0.17) at +0.90 eV.", "The rest of the states lies in shells that aren't named, such as most elements' outer s, or in no orbital, as between the atoms. At the Fermi level it is so large that the named shells are a poor description. Most metals' empty p shells aren't projected on, so their neighbours' counts and shares take in part of that weight."]}, "run_times": {"this_property": ["Our DFT code, r²SCAN single point with density of states (13 atoms, 8×8×8 k-mesh, 15×15×15 k-mesh for the density of states): 31 s on 16 vCPUs (AMD EPYC)."]}}